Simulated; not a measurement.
{"formula": "La3AlC", "space_group": "Pm-3m", "property": "phonon-limited electrical resistivity", "method": {"name": "An attempt at harmonic phonons and their coupling to the electrons by linear response in r²SCAN, without spin–orbit coupling", "program": "dft", "known_error": "In our tests, several metals that have been made had an imaginary phonon in PBEsol, and of the 48 that didn't, three had one in r²SCAN."}, "structure": {"cell": {"a": 5.219}, "sites": [["La", "3c", 0, 0.5, 0.5], ["Al", "1a", 0, 0, 0], ["C", "1b", 0.5, 0.5, 0.5]], "relaxed_in": "r²SCAN", "starting_structure": "a calculated one from the Materials Project"}, "values": {"resistivity_300K_microohm_cm": null}, "ground_state": {"method": "r²SCAN", "program": "dft", "energy_above_hull_meV_per_atom": 37, "magnetic_order": "none"}, "notes_on_the_results": {"notes": ["No value is given. In r²SCAN it has an imaginary harmonic phonon, of 27.4i meV at Γ. The crystal may distort, or be held by its atoms' own motion, or the functional may be wrong. Over the three modes of that frequency, C has 100% of the atoms' mean square displacement. Of the mean square motion between C and its nearest neighbours (La), 35% is along the bonds and the rest across them."]}, "run_times": {"this_property": ["r²SCAN single point, 2 runs (5 atoms): 7 s (54 k-points) and 12 s (686 k-points) on 4 vCPUs (Intel Xeon).", "r²SCAN relaxation (5 atoms, 256 k-points, 2 steps): 10 s on 4 vCPUs (Intel Xeon).", "r²SCAN DFPT electron–phonon coupling with its ground state, Boltzmann resistivity and Eliashberg equations, stopped early after an imaginary phonon (5 atoms, 6×6×6 k-mesh, 3×3×3 q-mesh): 70 s on 16 vCPUs (Intel Xeon).", "Together these used 21 vCPU-minutes."]}}